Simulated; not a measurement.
{"formula": "ScRu4Sn6", "space_group": "I-42m", "property": "Bader charges", "method": {"name": "r²SCAN, with Bader's analysis of the density", "program": "our DFT code", "known_error": "In our tests on over 100 crystals, our DFT code's and VASP's mean charges of an element differed by 0.01 e in the median, and by about 0.3 e at most, in perchlorates, where our DFT code's match a calculation with all the electrons."}, "notes": ["Sites are numbered by element in the order of the structure's list, and are given only where an element's atoms differ by 0.05 e or more.", "A Bader charge is not an oxidation state: in a salt it's usually smaller, and in an alloy it also counts how the atoms share the space.", "Our own script averages the atoms' charges, and gives any maximum of the density on a bond between two like atoms of a non-metal or metalloid to those atoms.", "Electrons between the atoms, as in an electride, count as an atom's unless the density has a maximum there.", "The values leave out spin–orbit coupling."], "structure": {"cell": {"a": 6.817, "c": 9.796}, "sites": [["Sc", "2a", 0, 0, 0], ["Ru", "8i", 0.1775, 0.1775, 0.4248], ["Sn", "4c", 0, 0.5, 0], ["Sn", "8i", 0.1695, 0.1695, 0.7098]], "relaxed_in": "r²SCAN", "starting_structure": "a calculated one from the Alexandria database"}, "values": {"mean_charges_e": {"Sc": 1.61, "Ru": -0.86, "Sn": 0.31}, "charges_of_unlike_sites_e": {"Sn1": 0.36, "Sn2": 0.28}, "mean_basin_volumes_Å3": {"Sc": 13.6, "Ru": 20.1, "Sn": 22.2}}, "ground_state": {"method": "r²SCAN", "program": "our DFT code", "energy_above_hull_meV_per_atom": 58, "magnetic_order": "none"}, "run_times": {"this_property": ["Our DFT code, r²SCAN single point with Bader charges (11 atoms, 400 k-points): 43 s on 4 vCPUs (AMD EPYC)."]}}